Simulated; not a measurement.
{"formula": "NdAlGe", "space_group": "I4_1md", "property": "the elastic constants, and the bulk, shear and Young's moduli, in a hybrid", "method": {"name": "small strains in a hybrid, starting from the crystal as relaxed in B3LYP", "program": "dft", "run_in": "B3LYP", "as_run": ["The DFT code strained the relaxed crystal in B3LYP. Its stresses are corrected for a coarse k-mesh by runs of r²SCAN. r²SCAN has next to no gap there, so a second coarse mesh checks that correction. With unscreened exchange a metal's shear constants may be further off."], "in_general": "The crystal is strained slightly along each independent direction, in the hybrid that relaxed it and its own magnetic order. Each cell's atoms are relaxed on a coarse k-mesh, and r²SCAN's change of stress on a fine one corrects for that, except in a magnetic or correlated insulator, or where a strain nearly closes r²SCAN's gap. The moduli are Hill's means at 0 K. The DFT code relaxes the crystal and each strained cell's atoms, and gives the stresses. Our own scripts combine them and fit the constants.", "caveats": ["Those differ slightly, which adds to the error of any difference between the runs, and can by itself fail a check.", "Our PAW files hold the 4f electrons of Nd in the core, as those of a trivalent ion, so its 4f moments and levels are left out unless a method treats that shell by name."]}, "caution": "Some of these results are doubtful; see the notes after them.", "structure": {"cell": {"a": 4.321, "c": 14.72}, "sites": [["Nd", "4a", 0, 0, 0], ["Al", "4a", 0, 0, 0.4164], ["Ge", "4a", 0, 0, 0.5826]], "relaxed_in": "B3LYP", "starting_structure": "a calculated one from the Materials Project"}, "values": {"bulk_modulus_in_GPa": 75, "shear_modulus_in_GPa": 49, "Young's_modulus_in_GPa": 121}, "notes_on_the_results": {"notes": ["The DFT code strained the relaxed crystal in B3LYP. Its stresses are corrected for a coarse k-mesh by runs of r²SCAN. r²SCAN has next to no gap there, so a second coarse mesh checks that correction. With unscreened exchange a metal's shear constants may be further off.", "Elastic constants in GPa (atoms relaxed under strains of about 2%, x along a and y in the plane of a and b): C₁₁ = 113, C₁₂ = 49.6, C₁₃ = 45.8, C₃₃ = 175, C₄₄ = 52.3, C₆₆ = 62.4.", "A polycrystal, by Hill's mean: bulk modulus 74.8 GPa, shear modulus 49.3 GPa, Young's modulus 121 GPa, Poisson's ratio 0.23.", "With 243 k-points on the coarse mesh in place of 147, the bulk and shear moduli are 74.4 and 49.3 GPa, and single strains' stiffnesses move by up to 9%.", "Held at B3LYP's lattice and not its own, and with its atoms relaxed, r²SCAN gives a bulk modulus of 72.4 GPa and a shear modulus of 51.9 GPa."], "on_the_method": {"caveats": ["With 243 k-points on the coarse mesh in place of 147, the bulk and shear moduli are 74.4 and 49.3 GPa, and single strains' stiffnesses move by up to 9%."]}}, "run_times": {"this_calculation": ["r²SCAN relaxation in a fixed cell for the elastic constants, 5 runs (6 atoms, 16×16×16 k-mesh): from 39 s to 2.1 min (both of those: 4 steps) on 16 vCPUs (AMD EPYC), summing to 6.5 min.", "B3LYP relaxation in a fixed cell for the elastic constants, 4 runs (6 atoms, 147 k-points): from 4.4 min (4 steps) to 19 min (6 steps) on 16 vCPUs, summing to 45 min.", "r²SCAN single point for the elastic constants, 8 runs (6 atoms): from 5 s (147 k-points) to 9 s (243 k-points) on 4 vCPUs (AMD EPYC), summing to 55 s.", "r²SCAN single point for the elastic constants, 4 runs (6 atoms, 16×16×16 k-mesh): 30 to 68 s each on 16 vCPUs, summing to 2.9 min.", "B3LYP single point for the elastic constants, 4 runs (6 atoms, 243 k-points): 2.1 to 3.8 min each on 16 vCPUs, summing to 11 min.", "Together these used 18 vCPU-hours."]}}